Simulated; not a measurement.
{"formula": "ScMg4Cu5", "space_group": "P4/mmm", "property": "plasma frequency and Fermi velocity", "method": {"name": "r²SCAN", "program": "The DFT code and BoltzTraP2 26.3.1", "known_error": "In our tests on 28 metals, its plasma frequencies missed the measured ones by 13% in the median and were mostly too high, most of all in the magnets Fe and FeSn, at 1.7 and 2.6 times the measured."}, "notes": ["BoltzTraP2 interpolated the bands from 330 irreducible k-points. The sums over the Fermi surface are at 300 K, without spin–orbit coupling. The plasma frequency is Drude's, unscreened. All electrons are taken to have one mean free path λ, which isn't calculated. Correlations that make electrons heavier are left out."], "values": {"plasma_frequency_eV": 6.46, "rms_fermi_velocity_1e5_m_per_s": 8.2, "resistivity_times_mean_free_path_1e-16_ohm_m2": 10.1, "lowest_plasma_frequency_eV": 5.95, "highest_plasma_frequency_eV": 6.7, "resistivity_times_mean_free_path_along_best_axis_1e-16_ohm_m2": 9.29, "resistivity_times_mean_free_path_along_worst_axis_1e-16_ohm_m2": 12.3}, "structure": {"cell": {"a": 3.143, "c": 15.789}, "sites": [["Sc", "1a", 0, 0, 0], ["Mg", "2g", 0, 0, 0.2051], ["Mg", "2g", 0, 0, 0.4024], ["Cu", "1d", 0.5, 0.5, 0.5], ["Cu", "2h", 0.5, 0.5, 0.1049], ["Cu", "2h", 0.5, 0.5, 0.306]], "relaxed_in": "r²SCAN", "starting_structure": "a calculated one from the Alexandria database"}, "ground_state": {"method": "r²SCAN", "program": "dft", "energy_above_hull_meV_per_atom": 65, "magnetic_order": "none"}, "notes_on_the_results": {"notes": ["The plasma frequency is 6.70 eV in the ab plane and 5.95 along c, with a root mean square of 6.46. On their own k-mesh, these sums have 0.37 states per eV and atom at the Fermi level.", "The resistivity times λ is 9.29 × 10⁻¹⁶ Ω m² in the ab plane and 12.3 along c, with a harmonic mean of 10.1."]}, "run_times": {"this_property": ["r²SCAN single point with band energies (10 atoms, 324 k-points, bands at 63 k-points): 16 s on 4 vCPUs (AMD EPYC).", "r²SCAN single point with band energies, 4 runs (10 atoms, 324 k-points): from 10 s (bands at 330 k-points) to 25 s (bands at 320 k-points) on 16 vCPUs (AMD EPYC), summing to 63 s.", "BoltzTraP2, band interpolation and Boltzmann transport, 3 runs (10 atoms): from 15 s (6 bands, 63 irreducible k-points) to 18 s (6 bands, 330 irreducible k-points) on 4 vCPUs (AMD EPYC), summing to 50 s.", "Together these used 21 vCPU-minutes."]}}